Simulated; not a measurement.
{"formula": "C15H22O3", "space_group": "P1", "property": "band gap", "method": {"name": "HSE06, without phonons or spin–orbit coupling, but for the values that name the coupling", "program": "dft", "known_error": "In our tests on crystals of molecules or rare-gas atoms, HSE06's gap was 2 to 4.6 eV narrower than our G₀W₀'s and 3.8 narrower than one measured band gap, though 0.3 above one edge of absorption."}, "notes": ["Coordinates of k are in the reciprocal axes of the conventional cell."], "values": {"band_gap_eV": 4.88, "gap_type": "indirect", "valence_top_at": "zone-boundary point k = (0.5, 0, −0.5)", "conduction_bottom_at": "zone-boundary point k = (0.5, 0.5, −0.5)", "least_direct_gap_eV": 4.92, "least_direct_gap_at": "zone-boundary point k = (0.5, 0, −0.5)", "band_gap_with_spin_orbit_eV": 4.88}, "structure": {"cell": {"a": 6.005, "b": 6.628, "c": 8.562, "alpha": 105.57, "beta": 90.78, "gamma": 90.38}, "sites": [["C", "1a", 0, 0, 0], ["C", "1a", 0.0178, 0.6292, 0.3758], ["C", "1a", 0.06, 0.337, 0.5766], ["C", "1a", 0.1662, 0.4672, 0.7333], ["C", "1a", 0.1951, 0.4644, 0.343], ["C", "1a", 0.2165, 0.3215, 0.4379], ["C", "1a", 0.3421, 0.4517, 0.2149], ["C", "1a", 0.3869, 0.1718, 0.4095], ["C", "1a", 0.431, 0.0256, 0.5136], ["C", "1a", 0.5042, 0.2984, 0.1814], ["C", "1a", 0.5262, 0.1625, 0.2791], ["C", "1a", 0.6083, 0.8713, 0.9265], ["C", "1a", 0.672, 0.2513, 0.0484], ["C", "1a", 0.7152, 0.0154, 0.2216], ["C", "1a", 0.7569, 0.0306, 0.0471], ["H", "1a", 0.0248, 0.0169, 0.8776], ["H", "1a", 0.016, 0.7166, 0.5037], ["H", "1a", 0.0205, 0.1818, 0.591], ["H", "1a", 0.046, 0.7409, 0.3051], ["H", "1a", 0.057, 0.8454, 0.0038], ["H", "1a", 0.1054, 0.1158, 0.0838], ["H", "1a", 0.1147, 0.5081, 0.9645], ["H", "1a", 0.198, 0.6278, 0.7256], ["H", "1a", 0.3065, 0.0334, 0.6064], ["H", "1a", 0.3276, 0.4019, 0.7535], ["H", "1a", 0.4517, 0.5955, 0.0565], ["H", "1a", 0.4388, 0.8629, 0.4403], ["H", "1a", 0.4334, 0.9107, 0.951], ["H", "1a", 0.5928, 0.0626, 0.5758], ["H", "1a", 0.6041, 0.2563, 0.93], ["H", "1a", 0.6429, 0.8807, 0.803], ["H", "1a", 0.6799, 0.8548, 0.2251], ["H", "1a", 0.7796, 0.6044, 0.9029], ["H", "1a", 0.8102, 0.3644, 0.0753], ["H", "1a", 0.8646, 0.0669, 0.2975], ["H", "1a", 0.8507, 0.5613, 0.3453], ["H", "1a", 0.9014, 0.406, 0.5551], ["O", "1a", 0.023, 0.468, 0.8651], ["O", "1a", 0.316, 0.5881, 0.1206], ["O", "1a", 0.6307, 0.6612, 0.9353]], "relaxed_in": "r²SCAN+rVV10", "starting_structure": "a measured one from the Crystallography Open Database"}, "ground_state": {"method": "r²SCAN+rVV10", "program": "dft", "energy_above_hull_meV_per_atom": 113, "band_gap_eV": 4.07, "magnetic_order": "none"}, "notes_on_the_results": {"notes": ["Spin–orbit coupling doesn't change the gap in r²SCAN on this structure, and so is taken not to change HSE06's.", "The remaining notes are on the crystal's structure and ground state.", "Its volume ends 5% smaller than in the measured structure from which it began. The calculation leaves out thermal and zero-point expansion."]}, "run_times": {"this_property": ["HSE06 single point with band energies (40 atoms, 18 k-points, bands at 6 k-points): 19 s on 16 vCPUs (AMD EPYC).", "r²SCAN single point, 2 runs (40 atoms): 7 s (36 k-points) and 19 s (120 k-points) on 16 vCPUs (AMD EPYC).", "r²SCAN single point with band energies, 2 runs (40 atoms, 36 k-points): 12 s (bands at 37 k-points) and 16 s (bands at 114 k-points) on 16 vCPUs (AMD EPYC).", "r²SCAN+SOC single point with band energies (40 atoms, 36 k-points, with a search for the band edges over many further k-points): 86 s on 16 vCPUs (AMD EPYC).", "Together these used 42 vCPU-minutes.", "Of these, the runs added for a study of the band edges with spin–orbit coupling (methods run: r²SCAN, r²SCAN+SOC) used 37 vCPU-minutes.", "A calculation may also rest on runs that weren't added for it."]}}